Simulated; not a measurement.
{"formula": "InVTe2O8", "space_group": "P2_1/c", "property": "electronic permittivity and Born charges", "method": {"name": "HSE06 perturbation theory, with the ions held, on the structure from r²SCAN+rVV10", "program": "dft", "known_error": "In our tests of HSE06 on 19 crystals without moments, the electronic permittivity was typically 2% from the measured one, and at worst 35% too low."}, "notes": ["The indices and the reflectance, at normal incidence, hold well below the gap and above the vibrations, and the polarisability is by Clausius and Mossotti's relation. A single permittivity is a mean over directions, and the single index and the reflectance follow from the mean electronic permittivity. The principal indices are listed lowest first, and the birefringence is their spread.", "Tensors have x along a and y in the plane of a and b, and a Born tensor is that of the atom at its site's listed position, with a row for each direction of the field. An element's sites are numbered in the structure's order.", "The structure's stability wasn't tested in HSE06.", "The values leave out spin–orbit coupling.", "The remaining notes are on the crystal's structure and ground state.", "In our tests on thirteen oxides of pentavalent V, the gap in r²SCAN was from 13% narrower than the measured one to 30% wider, and more often wider."], "values": {"electronic_permittivity": 4.22, "refractive_index": 2.06, "principal_refractive_indices": [1.972, 2.042, 2.148], "birefringence": 0.176, "reflectance_below_the_gap": 0.119, "electronic_polarisability_Å3_per_formula_unit": 20.6, "electronic_permittivity_tensor": [[4.38, 0, -0.22], [0, 3.89, 0], [-0.22, 0, 4.41]], "born_charges_e": [{"site": "In", "mean": 3.65, "tensor": [[3.37, 0.55, 0.01], [-0.42, 4.13, 0.2], [0.01, -0.07, 3.46]]}, {"site": "V", "mean": 4.27, "tensor": [[4.5, 0.05, -0.67], [-0.19, 4.03, 0.12], [-0.1, 0.42, 4.29]]}, {"site": "Te1", "mean": 4.38, "tensor": [[4.99, 0.22, 0.27], [-0.04, 2.63, 0.44], [0.15, 0.76, 5.53]]}, {"site": "Te2", "mean": 4.79, "tensor": [[4.63, 0.08, -0.93], [-0.24, 4.46, 1.25], [-1.27, 1.28, 5.28]]}, {"site": "O1", "mean": -2.13, "tensor": [[-2.26, 1.1, -0.04], [0.42, -1.56, -0.37], [-0.24, 0.09, -2.58]]}, {"site": "O2", "mean": -2.03, "tensor": [[-2.73, -1.19, -0.46], [-1.06, -2.18, -0.59], [-0.18, -0.37, -1.17]]}, {"site": "O3", "mean": -2.05, "tensor": [[-2.45, -0.43, -0.19], [-0.74, -2.04, -0.64], [0.18, -0.49, -1.65]]}, {"site": "O4", "mean": -2.47, "tensor": [[-1.69, -0.63, 0.59], [-0.56, -2.94, 1.74], [0.94, 2.14, -2.79]]}, {"site": "O5", "mean": -1.97, "tensor": [[-1.76, 0.2, -0.08], [0.56, -2.35, 0.5], [-0.27, 0.43, -1.79]]}, {"site": "O6", "mean": -2.19, "tensor": [[-1.87, -0.99, 1.13], [-0.45, -1.42, 0.93], [1.09, 1.61, -3.28]]}, {"site": "O7", "mean": -2.52, "tensor": [[-1.75, 0.71, 0.22], [0.51, -1.41, -0.93], [-0.34, 0.22, -4.42]]}, {"site": "O8", "mean": -1.74, "tensor": [[-2.97, 1.02, 0.15], [0.81, -1.35, -0.33], [0.02, -0.28, -0.89]]}]}, "structure": {"cell": {"a": 7.831, "b": 5.122, "c": 17.894, "beta": 112.01}, "sites": [["In", "4e", 0.0231, 0.2216, 0.1748], ["V", "4e", 0.2879, 0.2029, 0.4265], ["Te", "4e", 0.2049, 0.6505, 0.0669], ["Te", "4e", 0.3525, 0.7359, 0.2796], ["O", "4e", 0.0323, 0.1096, 0.5678], ["O", "4e", 0.0985, 0.1075, 0.904], ["O", "4e", 0.1173, 0.5639, 0.2516], ["O", "4e", 0.2426, 0.5687, 0.8597], ["O", "4e", 0.274, 0.0302, 0.2143], ["O", "4e", 0.3443, 0.0845, 0.5284], ["O", "4e", 0.3592, 0.5587, 0.176], ["O", "4e", 0.4524, 0.1257, 0.9169]], "relaxed_in": "r²SCAN+rVV10", "starting_structure": "a measured one from the Crystallography Open Database"}, "ground_state": {"method": "r²SCAN+rVV10", "program": "dft", "energy_above_hull_meV_per_atom": 0, "magnetic_order": "none"}, "notes_on_the_results": {"notes": ["Light that passes straight through the layers has indices of 1.972 and 2.133, which differ by 0.161."]}, "run_times": {"this_property": ["HSE06 single point (48 atoms, 6 k-points): 64 s on 16 vCPUs (Intel Xeon).", "HSE06 DFPT permittivity and Born charges with their ground state (48 atoms, 6 k-points, further k-points of its own for the field's response): 4.6 min on 32 vCPUs (Intel Xeon).", "Together these used 2.7 vCPU-hours."]}}